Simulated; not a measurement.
{"formula": "CaSnN2", "space_group": "I-42d", "property": "band gap under pressure", "method": {"name": "r²SCAN, from cells of slightly less and more volume with the shape and atoms relaxed, at 0 K", "program": "dft", "known_error": "In our tests of r²SCAN on nine mostly stiff crystals without moments, the gap's dE/d ln V was on average 1.0 eV from the measured one and its dE/dP 7 meV per GPa, though a soft crystal's error per GPa can be many times that."}, "notes": ["The slopes leave out spin–orbit coupling, which can change them.", "The remaining notes are on the crystal's structure and ground state.", "The gap in r²SCAN is typically 20 to 30% too narrow, by our tests."], "caution": "Some of these results are doubtful; see the notes after them.", "values": {"gap_slope_with_pressure_meV_per_GPa": 10.3, "gap_slope_with_log_volume_eV": -0.71, "least_direct_gap_slope_with_log_volume_eV": -0.71, "hydrostatic_bulk_modulus_GPa": 69.4}, "structure": {"cell": {"a": 5.647, "c": 7.919}, "sites": [["Ca", "4a", 0, 0, 0], ["Sn", "4b", 0, 0, 0.5], ["N", "8d", 0.2964, 0.25, 0.125]], "relaxed_in": "r²SCAN", "starting_structure": "a calculated one from the Alexandria database"}, "ground_state": {"method": "r²SCAN", "program": "dft", "energy_above_hull_meV_per_atom": 48, "band_gap_eV": 1.71, "band_gap_with_spin_orbit_eV": 1.71, "magnetic_order": "none"}, "notes_on_the_results": {"notes": ["With 2% less and more volume (steps of 0.02 in ln V), and the shape and atoms relaxed, the pressure changes by +1.46 and −1.31 GPa, which is a bulk modulus of 69.4 GPa. Each 1% of volume changes a by −0.11% and c by 1.23%.", "The r²SCAN gap changes by +11 meV when squeezed and by −17 meV when stretched, so dE/d ln V is −0.71 eV and dE/dP is 10.3 meV per GPa.", "The gap stays direct, so the least direct gap has nearly the same slope.", "In this method a strain lowers the structure's energy, so it is mechanically unstable, and these results are for it with its symmetry kept.", "A slope of under 1 eV in the volume is within the method's error, so even its sign is unsure.", "The remaining notes are on the crystal's structure and ground state.", "The crystal lies 48 meV per atom above another structure of this formula, one from Alexandria in space group R-3m."]}, "run_times": {"this_property": ["r²SCAN relaxation in a fixed cell, 5 runs (8 atoms, 7×7×7 k-mesh): from 7 s (1 step) to 13 s (3 steps) on 4 vCPUs (AMD EPYC), summing to 48 s.", "r²SCAN single point with band energies, 3 runs (8 atoms, 75 k-points): from 5 s (bands at 29 k-points) to 5 s (bands at 37 k-points) on 4 vCPUs (AMD EPYC), summing to 15 s.", "Together these used 4.2 vCPU-minutes."]}}